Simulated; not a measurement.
{"film": "amorphous In–Ga–Zn oxide (In:Ga:Zn = 5:1:6)", "atoms_in_a_cell": {"In": 30, "Ga": 6, "Zn": 36, "O": 90}, "method": "Plane-wave PAW calculations in our DFT code, on periodic amorphous cells of about 72 metal atoms, which a learned potential quenched and r²SCAN relaxed. The other methods are single points there, and the nuclei are at rest. DD-PBE0 has 1/ε∞ of exact exchange, and HISS is a double range-separated hybrid. DD-RSH-CAM has Thomas and Fermi's range here, counting the d shells, which isn't fitted to ε(q) as the published method's is. In the gaps that share is 0.256 and that range 1.28 Å⁻¹, while for ε∞ DD-PBE0's share is 1.11 over r²SCAN's ε∞ of the cell. The structures are from the one k-point (¼, ¼, ¼), and the levels and masses from a 2×2×2 mesh that includes Γ. Permittivities are by perturbation theory, with the field on a shifted 2×2×2 mesh. The middle of the smooth cutoff is at 540 eV, or 510 in the hybrids and 570 in TASK, and the ageing's trials were at 330.", "film's_making": "The film is modelled by 7 cubic, periodic and stoichiometric cells of 162 atoms, with no surface and no hydrogen of their own. A learned potential cooled each from a melt, at 10 K/ps from 1,900 to 700 K, at no pressure. 1 more of this film's cells was dropped for beginning to crystallise. r²SCAN relaxed the cells to zero pressure, though a cube keeps a shear stress of about 1 GPa, and aged them: it put a vacancy (neutral, and +2) or a proton at each O, or a hydride beside each metal atom, relaxed, undid that and relaxed again, and kept any form that was over 0.04 eV lower with no O–O or metal–metal bond. A wider search can still find lower ones. A sputtered or ALD film isn't made so, and its structure may differ.", "definitions": "The gap is from the highest filled level to the lowest empty one. The former is a localised tail state, so it isn't a Tauc gap. An edge's zero is the electrostatic potential within 0.5 Å of the O nuclei, less the free atom's, as a mean. It depends on the PAW datasets, so only changes between films in one method mean anything. Those aren't band offsets, since the zero moves with O's neighbours, as a core level does. The mass is the mean of three at the conduction band's minimum, with no carriers. The ions' part is harmonic and at fixed strain, and one soft mode can raise it greatly, so a film's is its cells' median. A metal atom is bonded to each O within 2.65 Å for In, 2.4 for Ga and 2.5 for Zn. The number of atoms that a state is spread over is the inverse of the sum of their shares' squares. Bragg strength is the mean of the three largest |⟨exp(ik·r)⟩|², and crystal-like atoms are counted by Steinhardt's q₆, each for the more ordered of the cations and the anions. A cell that passed 0.35 or 25% was dropped.", "known_errors": "In one cell of InGaZnO₄, Γ alone gave gaps within 0.05 eV (1.1%) of this mesh's in r²SCAN, TASK, HSE06, PBE0, DD-RSH-CAM and G₀W₀, and finer meshes raised r²SCAN's ε∞ by 0.4%. G₀W₀'s gap there, at Γ, was 21% wider from HSE06 than from r²SCAN. Before any ageing, eight cells of InGaZnO₄ that were three times as large had mean gaps at Γ 11 ± 4% narrower in r²SCAN and 7 ± 2% in HSE06 than eight of this size (with standard errors). So the gap isn't converged in size, probably since a larger cell holds a deeper tail state. In r²SCAN those cells were 1.3 ± 0.8% denser, and their mean bonds 0.1 to 0.2% longer. For ten cells drawn at random across the films, r²SCAN in VASP (at 600 eV, with its own PAW datasets) gave gaps at Γ 1.2 to 2.7% narrower than our DFT code's, and pressures of 0.8 to 1.1 GPa, which our DFT code's stiffnesses turn into 0.8 to 1.2% more volume. With harder datasets, at 750 eV and Γ alone, one of them had −0.6 GPa.", "lab_check": "Against measured films, r²SCAN's densities of InGaZnO₄, In₂O₃ and Ga₂O₃ were 2.3% off and the peaks of six bond lengths 0.9% (root mean squares), within our bars of 5 and 2%. Ten measured gaps, of eight compositions from In:Ga:Zn 1:0:1 to Ga₂O₃, were compared with the nearest of ours. On average HSE06's were 21% too narrow, which misses our bar of 15%, r²SCAN's 56%, TASK's 25% and those of G₀W₀ on r²SCAN 6%, while HISS's were 8% too wide, DD-PBE0's 9% and DD-RSH-CAM's 34%. A measured gap is an extrapolated onset, which leaves out the tail states that set these. HSE06's changes with composition were off by 18% of the measured changes (0.14 eV), within our bar of 50%. With no bar set, for InGaZnO₄ and Ga₂O₃ the root of DD-PBE0's ε∞ was 3 to 5% under the refractive index at 620 to 980 nm, and that ε∞ with the ions' part was 1 and 10% over the static permittivity. The masses and edges weren't checked.", "cell": 6, "structure_in_r²SCAN": {"cube's_side_Å": 12.7547, "positions_Å": ["In 8.361 3.224 3.760", "In 1.291 11.601 0.024", "In 3.282 10.340 10.031", "In 8.771 2.312 0.210", "In 10.596 0.265 1.927", "In 6.683 1.744 6.833", "In 6.211 12.461 10.154", "In 1.906 2.882 11.853", "In 4.549 5.836 4.591", "In 4.072 0.302 12.664", "In 12.664 11.258 3.577", "In 5.452 4.925 8.298", "In 11.775 3.417 0.746", "In 8.809 9.994 10.086", "In 7.310 7.508 12.109", "In 4.069 5.398 11.332", "In 6.004 2.895 11.721", "In 8.954 4.609 10.605", "In 12.425 10.154 10.445", "In 4.378 2.660 3.341", "In 6.755 1.100 2.127", "In 3.515 9.658 5.607", "In 11.528 7.827 3.111", "In 1.199 1.315 2.162", "In 6.437 5.171 1.455", "In 2.057 7.919 3.094", "In 6.701 7.899 5.865", "In 5.381 8.409 2.683", "In 7.585 11.399 0.035", "In 8.417 7.079 3.062", "Ga 11.233 4.677 7.931", "Ga 2.596 0.431 5.229", "Ga 2.957 11.151 2.877", "Ga 11.529 0.860 11.365", "Ga 11.242 4.870 4.005", "Ga 3.981 2.422 9.335", "Zn 1.556 0.199 9.959", "Zn 11.099 12.275 5.857", "Zn 8.768 1.065 9.892", "Zn 4.989 7.979 10.132", "Zn 10.093 7.071 6.167", "Zn 5.752 9.820 8.160", "Zn 8.770 0.089 4.530", "Zn 3.597 7.157 7.717", "Zn 8.153 4.825 7.238", "Zn 0.554 5.748 1.783", "Zn 1.752 4.190 4.128", "Zn 1.154 8.328 8.279", "Zn 0.337 1.808 7.301", "Zn 4.711 10.118 0.378", "Zn 10.988 7.059 10.386", "Zn 3.434 2.830 6.503", "Zn 12.368 3.677 10.123", "Zn 12.720 9.212 5.624", "Zn 8.016 7.218 8.882", "Zn 10.077 2.407 6.221", "Zn 0.867 5.844 11.787", "Zn 7.831 11.723 7.261", "Zn 4.514 12.447 7.368", "Zn 1.254 11.228 7.327", "Zn 1.758 4.773 8.522", "Zn 3.062 4.611 1.482", "Zn 11.352 12.611 8.548", "Zn 10.280 6.062 0.459", "Zn 10.896 9.019 8.180", "Zn 12.453 8.417 0.048", "Zn 9.804 9.484 0.639", "Zn 9.743 9.883 5.003", "Zn 2.677 8.336 12.637", "Zn 0.475 6.291 6.021", "Zn 7.778 10.480 2.877", "Zn 5.534 12.236 4.551", "O 10.339 0.887 12.725", "O 1.874 12.630 3.594", "O 6.315 6.976 4.039", "O 8.083 2.708 10.903", "O 4.977 1.278 10.878", "O 11.268 1.093 6.909", "O 4.132 9.074 11.512", "O 2.980 11.746 6.380", "O 10.261 6.536 4.264", "O 3.180 11.363 1.088", "O 8.238 6.859 6.817", "O 6.425 2.535 3.636", "O 8.178 8.970 4.159", "O 10.173 3.587 4.638", "O 11.204 9.759 3.662", "O 8.923 1.723 2.312", "O 10.899 5.019 9.787", "O 0.389 7.617 4.551", "O 12.718 11.231 5.735", "O 8.238 9.459 12.122", "O 1.660 9.979 3.467", "O 2.755 11.991 11.178", "O 7.450 0.652 8.544", "O 0.366 7.726 1.721", "O 9.252 11.527 5.949", "O 1.394 10.251 9.136", "O 10.005 4.026 12.637", "O 7.569 5.327 9.105", "O 12.725 12.091 1.634", "O 11.916 6.631 12.079", "O 3.569 4.054 4.991", "O 4.036 8.879 8.591", "O 9.022 6.384 11.712", "O 2.163 5.780 2.843", "O 1.784 1.850 6.026", "O 6.908 7.311 1.469", "O 7.201 12.259 3.504", "O 1.752 6.513 7.563", "O 9.144 11.147 1.531", "O 3.777 7.852 4.355", "O 3.444 3.923 8.098", "O 2.015 1.069 0.255", "O 8.183 11.944 10.745", "O 7.615 10.173 8.348", "O 0.023 3.614 8.153", "O 12.336 8.245 9.385", "O 5.964 5.769 12.182", "O 6.232 10.059 1.680", "O 10.781 12.553 3.910", "O 8.153 5.038 2.704", "O 1.714 9.236 6.606", "O 6.217 12.465 6.353", "O 5.521 9.504 6.248", "O 0.110 4.726 4.870", "O 1.403 4.587 10.445", "O 5.555 11.555 12.050", "O 12.726 12.228 11.185", "O 12.489 2.454 11.602", "O 2.597 6.460 12.367", "O 5.113 6.435 6.661", "O 11.486 5.143 2.152", "O 4.706 1.175 1.716", "O 11.552 6.206 7.056", "O 9.950 7.721 1.626", "O 6.898 3.270 0.739", "O 4.750 4.820 2.617", "O 3.594 8.583 1.628", "O 6.539 3.808 6.871", "O 10.648 1.159 9.804", "O 10.785 10.802 9.135", "O 7.318 0.715 0.174", "O 11.132 9.554 12.003", "O 5.087 3.771 10.091", "O 0.583 0.088 8.319", "O 9.708 3.794 7.520", "O 3.749 3.708 12.581", "O 12.016 1.982 2.157", "O 4.615 1.602 7.770", "O 1.194 9.565 12.116", "O 0.925 4.302 0.486", "O 2.352 1.964 10.014", "O 8.371 1.741 5.506", "O 6.856 8.148 10.139", "O 2.359 2.949 2.731", "O 9.631 8.134 9.397", "O 10.855 8.880 6.310", "O 4.838 11.429 8.995", "O 4.365 10.764 3.962", "O 4.281 6.306 9.465", "O 4.264 1.069 4.779"], "greatest_shear_stress_from_being_held_cubic_GPa": 1.3}, "network_in_r²SCAN": {"percent_of_atoms_by_their_number_of_bonds": {"In": {"5": 57, "6": 43}, "Ga": {"4": 83, "5": 17}, "Zn": {"4": 86, "5": 14}, "O": {"3": 27, "4": 72, "5": 1}}, "bonds'_quartiles_Å": {"In–O": [2.111, 2.161, 2.227], "Ga–O": [1.819, 1.845, 1.889], "Zn–O": [1.951, 1.987, 2.025]}, "percent_of_linked_polyhedra_that_share": {"a corner": 81, "an edge": 18, "a face": 1}, "radius_of_a_cell's_widest_void_to_the_nuclei_Å": 2.5, "Bragg_strength": 0.27, "percent_of_crystal-like_atoms": 13, "mean_Bader_charges_e": {"In": 1.92, "Ga": 1.92, "Zn": 1.29, "O": -1.29}}, "edge_states_in_HSE06": {"highest_filled": {"atoms_that_it_is_spread_over": 28, "percent_on": {"In": 1, "Ga": 0, "Zn": 19, "O": 79}}, "lowest_empty": {"atoms_that_it_is_spread_over": 141, "percent_on": {"In": 27, "Ga": 3, "Zn": 21, "O": 49}}}, "warnings_on_these_values": ["permittivities: soft_polar_mode"], "values": {"gap, in eV": {"r²SCAN": 1.11, "TASK": 1.99, "HSE06": 2.22, "HISS": 3.1, "DD-PBE0": 2.97, "DD-RSH-CAM": 3.82, "G₀W₀ on r²SCAN": 2.62}, "valence edge against a reference at the O atoms, in eV": {"r²SCAN": -10.18, "TASK": -10.67, "HSE06": -11.03, "HISS": -12.04, "DD-PBE0": -11.48, "DD-RSH-CAM": -12.38}, "conduction edge against a reference at the O atoms, in eV": {"r²SCAN": -9.07, "TASK": -8.68, "HSE06": -8.81, "HISS": -8.93, "DD-PBE0": -8.52, "DD-RSH-CAM": -8.56}, "electron's effective mass, in m₀": {"r²SCAN": 0.209, "TASK": 0.269, "HSE06": 0.242}, "optical permittivity ε∞": {"r²SCAN": 4.35, "DD-PBE0": 3.87}, "ions' part of the static permittivity": {"r²SCAN": 9.7}, "density, in g/cm³": {"r²SCAN": 6.13}, "mean In–O bond, in Å": {"r²SCAN": 2.179}, "mean Ga–O bond, in Å": {"r²SCAN": 1.875}, "mean Zn–O bond, in Å": {"r²SCAN": 2.002}, "mean number of bonds of In": {"r²SCAN": 5.43}, "mean number of bonds of Ga": {"r²SCAN": 4.17}, "mean number of bonds of Zn": {"r²SCAN": 4.14}, "mean number of bonds of O": {"r²SCAN": 3.74}}, "ageing_in_r²SCAN": {"trials": 343, "of_which_lowered_the_cell": 1, "lower_forms_taken": 1, "each_cell's_fall_in_energy_eV": [0.08], "like_trials_afterwards_at_random_sites": 24, "falls_of_over_0.04_eV_in_those": []}, "note_on_the_runs": "A run of the ageing, or of its test, holds dozens to hundreds of relaxations, of which only the longest gives the steps and atoms below. A figure in a warning there is one run's.", "run_times": ["anneals by molecular dynamics, and relaxations with a learned potential, and not DFT, 7 runs (162 atoms): 118 to 1,031 s each on one shared H100.", "r²SCAN relaxation of the atoms and the volume, in our DFT code, 2 runs (162 atoms): 36 to 51 s each on 16 vCPUs (AMD EPYC).", "r²SCAN relaxations that age the cell, in our DFT code (163 atoms): 1,164 s on one H200.", "permittivities by perturbation theory, in r²SCAN and then DD-PBE0, in our DFT code (162 atoms): 168 s on one H200.", "single points in r²SCAN, TASK, HSE06, HISS, DD-PBE0, DD-RSH-CAM, with the search for lower states, in our DFT code (162 atoms): 173 s on one H200.", "G₀W₀ on r²SCAN, in our DFT code (162 atoms): 42 s on one H200.", "effective masses by perturbation theory, in r²SCAN, TASK and HSE06, in our DFT code (162 atoms): 27 s on one H200.", "r²SCAN relaxations that test the cell's ageing, in our DFT code (161 atoms): 103 s on one H200."]}